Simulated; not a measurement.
{"formula": "Ca2VO4Cl", "space_group": "Pbcm", "property": "point defect", "of": {"defect": "V vacancy"}, "method": {"name": "HSE06 supercell at one k-point, with the atoms held where r²SCAN left them after a search in PBEsol, and corrected for its size", "program": "VASP 6.6.1, with our DFT code for the band gap and the permittivities, and pydefect 0.10.1 for the correction", "known_error": "This sort of defect wasn't checked systematically, but donors' levels deeper than 0.1 eV were 0.3 eV from measured ones on average, and anion vacancies' 0.5 eV; it binds localised holes less deeply than our study in r²SCAN, by up to 2 eV in the widest gaps."}, "notes": ["Charges from +3 to −5 were calculated, in a supercell of 64 atoms whose images lie 9.5 Å apart. There, at one mean-value k-point, away from Γ, VASP relaxed 64 defect structures with PBEsol, and then, with r²SCAN, the best at each charge that the defect held. A relaxation stops, often at its first step in the second functional, once it is predicted to gain under 4 meV more in the first or 8 meV in the second, and that gain is counted. One that runs out of steps may have up to 50 meV left. The size correction (after Kumagai and Oba) uses a static permittivity of 8.7 to 11.1 by axis.", "Only the nearest neighbours are listed, so longer bonds may be left out.", "The remaining notes are on the crystal's structure and ground state.", "In our tests on thirteen oxides of pentavalent V, the gap in r²SCAN was from 13% narrower than the measured one to 30% wider, and more often wider."], "caution": "Some of these results are doubtful; see the notes after them.", "values": {"host_band_gap_eV": 4.93, "stable_charges": [2, 1, 0, -1, -2, -3, -5], "further_charges_may_be_stable": true, "transition_levels": [{"charges": "+2/+1", "above_valence_band_eV": 1.05, "below_conduction_band_eV": 3.88}, {"charges": "+1/0", "above_valence_band_eV": 2.31, "below_conduction_band_eV": 2.62}, {"charges": "0/-1", "above_valence_band_eV": 2.89, "below_conduction_band_eV": 2.04}, {"charges": "-1/-2", "above_valence_band_eV": 3.36, "below_conduction_band_eV": 1.57}, {"charges": "-2/-3", "above_valence_band_eV": 3.88, "below_conduction_band_eV": 1.05}, {"charges": "-3/-5", "above_valence_band_eV": 4.6, "below_conduction_band_eV": 0.34}]}, "structure": {"cell": {"a": 6.291, "b": 7.13, "c": 11.036}, "sites": [["Ca", "4c", 0.1207, 0.25, 0], ["Ca", "4d", 0.3603, 0.528, 0.25], ["V", "4c", 0.6258, 0.25, 0], ["O", "8e", 0.2107, 0.5651, 0.0286], ["O", "8e", 0.464, 0.231, 0.624], ["Cl", "4d", 0.0146, 0.808, 0.25]], "relaxed_in": "r²SCAN", "starting_structure": "a measured one from the Crystallography Open Database"}, "ground_state": {"method": "r²SCAN", "program": "our DFT code", "energy_above_hull_meV_per_atom": 0, "magnetic_order": "none"}, "notes_on_the_results": {"notes": ["VASP then ran HSE06 on nine of the defect's structures and on the perfect cell, with the atoms held. Those are the states that were stable in r²SCAN or might become so, and the hybrid hasn't tested any other charge. The valence-band top is the perfect cell's highest level, moved by r²SCAN's step from its k-point to the true top, and the gap of 4.9 eV is HSE06's by our DFT code.", "As the Fermi level rises through the gap, the defect's charge goes from +2 to +1, then 0, then −1, then −2, then −3, then −5. (+2/+1) lies 1.05 eV above the valence-band top and 3.88 eV below the conduction-band bottom. (+1/0) lies 2.31 eV above the valence-band top and 2.62 eV below the conduction-band bottom. (0/−1) lies 2.89 eV above the valence-band top and 2.04 eV below the conduction-band bottom. (−1/−2) lies 3.36 eV above the valence-band top and 1.57 eV below the conduction-band bottom. (−2/−3) lies 3.88 eV above the valence-band top and 1.05 eV below the conduction-band bottom. (−3/−5) lies 4.60 eV above the valence-band top and 0.34 eV below the conduction-band bottom. It takes more than one electron at once (negative U), and there the charge −4 lies 0.11 eV higher.", "Counting from the valence-band top, the study from r²SCAN's energies, in the same gap, has (+2/+1) at 1.40 eV; (+1/0) at 2.03 eV; (0/−1) at 2.91 eV; (−1/−2) at 3.27 eV; (−2/−3) at 3.75 eV; (−3/−4) unsettled at 4.16 eV; (−4/−5) at 4.74 eV. That study's energy at a charge of −4 isn't plain r²SCAN's, whose self-interaction tends to spread a carrier. The trapped hole's energy is taken from its orbital, as calculated in the same structure without that carrier.", "At a charge of −5, its 4 nearest O (at first 1.71 Å away) move by 0.2 to 0.5 Å outwards. At a charge of −3, one O atom nearby moves 1.0 Å, and then has 1 O at 1.50 Å, while 2 other O atoms move 0.5 to 0.7 Å. At a charge of −2, with one unpaired electron and 98% of the atoms' spin on two O, one O atom nearby moves 1.2 Å, and then has 1 O at 1.34 Å, while one other O atom moves 0.8 Å. At a charge of −1, one O atom nearby moves 1.6 Å, into the empty site, and then has 2 O at 1.47 to 1.50 Å. At a charge of 0, with one unpaired electron and 70% of the atoms' spin on one O, one O atom nearby moves 1.7 Å, into the empty site, and then has 2 O at 1.44 Å.", "At a charge of +2, HSE06 leaves a force of 1.6 eV/Å, net of any in the perfect cell, on an atom, so that state might gain up to some tenths of an eV by relaxing. With self-interaction taken out, the study in r²SCAN traps a hole 4.74 eV from the valence-band top, at a charge of −4. Methods can differ by half an eV or more on such a carrier, even on one structure.", "At a charge of +1 at least one starting structure didn't settle, or rearranged the whole cell, and is left out. At a charge of −3 or above, the vacancy's holes can bond the anions around it in many ways. So further starting structures brought those anions together, or moved one towards the empty site. The most promising new structures, if any, were also relaxed in r²SCAN, and count where it finds them clearly lower. A still lower one isn't ruled out. At a charge of −5 the correction for the cell's size is 5.7 eV. It takes the charge as a point, and hasn't been tested here at so high a charge, so what rests on that state is less sure than usual. Not every starting structure settled in the search for a distortion that traps a hole at a charge of −5, so a lower state at a charge of −4 may have been missed.", "The study in r²SCAN has these doubts, which the hybrid hasn't tested. With the Fermi level at the conduction-band bottom, Ca on V's site and a distant vacancy of Ca together cost 2.5 eV less, so there this vacancy may turn into such a pair.", "In the study in r²SCAN, the last electron at a charge of −5 is bound hardly more deeply, if at all, than one that traps itself in the perfect crystal, which gains 1.01 eV with its self-interaction avoided. So it may belong or pass to the host, and that charge may not be stable. In such a compound of V, HSE06's gap may be too wide as well as too narrow, and the levels' depths err with it."]}, "run_times": {"this_property": ["Our DFT code, r²SCAN single point (32 atoms, 24 k-points): 44 s on 4 vCPUs (Intel Xeon).", "Our DFT code, HSE06 single point with band energies (32 atoms, 12 k-points, bands at 1 k-point): 3.4 min on 16 vCPUs (Intel Xeon).", "Our DFT code, r²SCAN single point with band energies (32 atoms, 54 k-points, bands at 4 k-points): 11 s on 16 vCPUs (Intel Xeon).", "Our DFT code, r²SCAN DFPT Γ-point phonons, permittivity and Born charges with their ground state (32 atoms, 24 k-points, further k-points of its own for the field's response): 2.1 min on 16 vCPUs (Intel Xeon).", "pydefect, finite-size charge corrections, 91 runs: 1 to 6 s each on 4 vCPUs, summing to 3.5 min.", "Its runs, timed or not, include those on the perfect crystal, and the semilocal search for the defect's structures."]}}